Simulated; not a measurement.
{"material": "amorphous SiO₂/largely crystalline HfO₂ with an oxide layer of 75% Dy and 25% Zr", "family": "dipole layers between amorphous silica and largely crystalline hafnia", "design": {"dopant": "Dy", "codopant": "Zr", "share": 25}, "added_cations_1e14_per_cm2": {"Dy": 5.44, "Zr": 1.81}, "method": "Learned potentials made this structure. NEP89 quenched the two films, and PET-MAD relaxed them, and then, with every mass set to 25 u, melted the middle of the stack at 5000 K, held it at 3200 K for 4.5 ps, cooled it to 1400 K in 9 ps and then to 100 K, and relaxed it. r²SCAN in our DFT code at 500 eV (PAW, Γ point, dipole correction) then relaxed it for up to 12 steps, towards 0.12 eV/Å. Atoms tagged 0 stayed where the potentials put them, and those tagged 2 moved as one body. The undoped stacks' and crystalline oxides' values were calculated beforehand in our DFT code, with the same PAW files. A threshold shift is the vacuum step of a blank, which is the same stack with a layer of HfO₂, less this stack's. The learned potential is poor for open 4f shells, so it melted Y in place of Dy, and only the DFT relaxation tells the two apart. There Dy is trivalent, with its 4f electrons held in the core, so their levels are left out of the gap.", "check_against_measurements": "This method missed its check: for six elements, differences between mean shifts were 0.32 V off, where 0.25 was allowed and predicting no change gives 0.44. That supports a large change's direction, and not its size. The other quantities are unchecked. Measured with Dy alone, in other stacks: about −0.25 V from a 1 nm cap, of which an unknown share reached the interface (Van Elshocht et al., Journal of Vacuum Science and Technology B 27, 209, 2009). No measured shift was compared for Zr.", "limits": "There is no silicon channel, gate metal or fixed charge, and the layer was put at the interface by hand. The potentials have no explicit long-range electrostatics. PET-MAD's energies favour large dipoles more than r²SCAN's do, so it probably exaggerates differences between layers. The slab's free faces can set its gap. The melt's height is fixed by an assumed volume for each oxide, which the added thickness mostly repeats.", "note": "This is one small glass. Its step scatters from glass to glass by 0.6 to 1.2 V, depending on the layer, so only the mean of many is a prediction. A state's shares are as our DFT code divides it among the atoms, and another division would give other shares.", "caution": "Some of these results are doubtful; see the notes after them.", "zero_of_the_shifts": "The blank only adds HfO₂ to HfO₂, which should shift nothing, yet its vacuum step lies 0.26 ± 0.05 V from that of the stack with no layer, for an unknown cause. So the zero of these shifts is unsure by about that much, and those from the blank were mostly more negative than the measured ones.", "threshold_shift_of_all_cells_V": {"mean": -0.361, "standard_error": 0.074, "cells": 127, "mean_from_the_stack_with_no_layer": -0.1}, "r2SCAN": {"vacuum_step_hafnia_less_silica_eV": -0.959, "slab_gap_eV": 4.231, "highest_filled_state_shares": {"O": 0.95, "Si": 0.0, "Hf": 0.03, "Zr": 0.01, "Dy": 0.01}, "lowest_empty_state_shares": {"O": 0.4, "Si": 0.0, "Hf": 0.54, "Zr": 0.03, "Dy": 0.03}, "threshold_shift_V": -0.017, "largest_force_left_eV_per_angstrom": 0.522, "dopants": {"Dy": {"effective_coordination_number": 5.14, "oxygen_bond_angstrom": 2.272, "share_of_its_oxygens_on_Si": 0.31, "share_of_its_oxygens_on_Hf": 0.65}, "Zr": {"effective_coordination_number": 5.16, "oxygen_bond_angstrom": 2.07, "share_of_its_oxygens_on_Si": 0.27, "share_of_its_oxygens_on_Hf": 0.82}}, "Si_O_Si_bridges": 42, "oxygens_on_one_Si": 12, "O_O_bonds": 0}, "structure_from_the_learned_potentials": {"cell_angstrom": [10.5, 10.5, 29.0], "elements": "O O O O O O Si O Si Si Si O O O O O Si Si Si O O O O O O Si Si Si O O O Si O O O O Si O O O O Si O O O O Si Si O O Si Si O O Si O O O O O Si Si Si Si O O O Si O O O Si O O Hf O O Hf O Hf O O O Hf O Hf O O O O Hf O Hf Hf Hf Hf O O O O O O Hf O O O Hf O Hf O O O O Hf O O Hf Hf O O O Hf O O Hf O Hf O O O Hf Hf O O O Hf Hf O O O O Hf O O O Zr Dy O O Dy O Zr O Dy O Dy O O O O O O Dy Dy O", "tags": "101110011011010001010010011000100001011110010000100011110011111001010101211122122221221112212111211211222111121122221212211221122111221221112221111111111111111111111", "positions_angstrom": [[7.944, 2.645, 9.779], [5.072, 6.774, 6.434], [5.818, 5.93, 9.789], [7.23, 1.884, 12.857], [2.006, 7.094, 12.562], [7.881, 7.636, 6.096], [1.552, 8.604, 6.439], [5.718, 7.972, 14.406], [4.341, 5.285, 9.69], [4.148, 9.952, 6.271], [7.069, 9.926, 10.84], [6.421, 8.448, 10.781], [2.979, 3.093, 6.341], [3.325, 0.484, 10.328], [3.766, 5.393, 8.163], [9.77, 1.144, 8.528], [4.413, 2.364, 6.572], [8.925, 3.238, 16.844], [8.202, 1.289, 8.932], [3.531, 6.186, 10.792], [1.189, 4.68, 7.923], [5.832, 3.13, 6.264], [2.704, 8.532, 10.528], [2.469, 7.542, 7.303], [9.342, 5.638, 5.375], [2.178, 7.077, 10.935], [5.76, 1.186, 12.605], [9.357, 4.074, 5.822], [6.7, 7.83, 8.288], [0.802, 9.751, 7.302], [1.03, 6.548, 9.932], [0.252, 5.694, 8.784], [4.373, 0.968, 5.724], [9.897, 6.681, 7.783], [2.63, 5.498, 5.84], [8.22, 6.719, 10.376], [3.447, 0.871, 8.725], [9.629, 2.289, 11.524], [0.751, 10.095, 10.029], [5.83, 10.32, 18.983], [8.414, 4.508, 11.741], [7.42, 2.819, 6.544], [1.883, 1.278, 8.542], [6.837, 6.381, 12.69], [0.444, 3.66, 5.734], [4.423, 2.023, 8.161], [1.805, 4.212, 6.466], [0.62, 0.262, 8.542], [9.669, 1.134, 13.686], [3.784, 10.035, 7.864], [9.432, 7.019, 6.243], [6.34, 7.835, 6.71], [2.873, 3.201, 17.637], [9.923, 4.526, 9.653], [6.808, 7.209, 9.766], [2.173, 3.117, 11.983], [8.34, 2.939, 5.136], [7.462, 1.465, 7.477], [5.328, 0.16, 13.75], [5.88, 0.424, 11.187], [3.721, 3.467, 11.938], [9.038, 3.562, 10.603], [8.259, 6.117, 11.942], [3.541, 6.37, 6.889], [8.438, 3.956, 7.22], [7.68, 10.356, 9.422], [2.795, 9.296, 5.566], [8.682, 1.268, 12.448], [5.598, 9.187, 6.146], [8.296, 10.236, 11.904], [0.24, 7.899, 5.7], [2.134, 10.003, 10.92], [7.825, 3.11, 21.846], [4.273, 5.996, 15.316], [3.93, 6.541, 19.102], [5.429, 5.94, 17.94], [7.824, 10.112, 21.846], [3.986, 1.357, 22.343], [2.037, 6.406, 18.23], [1.321, 6.606, 23.438], [7.869, 1.359, 23.803], [10.353, 6.608, 22.044], [10.352, 3.108, 22.046], [2.724, 3.138, 19.698], [2.616, 4.856, 23.814], [1.321, 3.106, 23.439], [8.42, 10.195, 18.381], [9.71, 6.408, 17.943], [1.489, 8.902, 19.154], [7.868, 4.858, 23.801], [6.576, 3.105, 23.433], [4.132, 8.283, 20.189], [9.238, 4.857, 22.331], [9.791, 3.274, 19.618], [3.813, 10.099, 19.31], [4.221, 0.168, 15.364], [0.175, 1.356, 23.859], [9.164, 5.054, 20.231], [9.312, 6.871, 12.886], [5.429, 1.355, 23.864], [3.842, 4.768, 20.117], [9.44, 8.609, 20.19], [1.322, 10.105, 23.439], [0.174, 4.857, 23.86], [2.575, 6.61, 21.857], [7.101, 7.53, 19.197], [6.758, 0.386, 17.063], [5.393, 1.61, 16.289], [1.718, 1.63, 17.084], [10.351, 10.106, 22.047], [10.403, 3.102, 17.649], [3.815, 1.399, 20.164], [5.099, 10.106, 22.051], [6.575, 6.605, 23.432], [2.616, 1.36, 23.815], [5.428, 8.355, 23.864], [1.297, 8.453, 13.894], [9.239, 1.357, 22.331], [9.391, 1.353, 20.204], [2.574, 3.111, 21.856], [7.826, 6.61, 21.846], [5.344, 7.369, 16.295], [4.124, 4.503, 13.138], [2.616, 8.358, 23.812], [3.988, 8.356, 22.341], [3.045, 0.036, 17.458], [7.43, 9.304, 19.834], [5.428, 4.856, 23.864], [7.868, 8.358, 23.8], [0.396, 1.724, 15.657], [10.425, 10.261, 19.233], [1.939, 8.48, 17.132], [0.174, 8.355, 23.861], [5.1, 3.106, 22.051], [9.179, 4.397, 15.787], [6.576, 10.105, 23.433], [9.239, 8.356, 22.33], [3.83, 8.031, 17.611], [7.781, 9.872, 15.616], [1.29, 1.399, 19.128], [5.1, 6.605, 22.049], [3.986, 4.856, 22.342], [2.574, 10.112, 21.857], [1.051, 4.232, 19.79], [0.383, 10.112, 17.167], [9.587, 0.184, 15.538], [0.382, 6.582, 19.771], [4.271, 3.849, 10.415], [2.643, 9.241, 15.176], [3.82, 3.834, 15.412], [8.319, 1.777, 16.478], [7.762, 6.001, 18.104], [8.102, 3.819, 18.172], [0.621, 5.303, 16.44], [1.775, 10.023, 12.51], [7.919, 7.874, 14.335], [4.579, 2.211, 12.464], [5.443, 9.491, 16.489], [7.356, 6.869, 16.314], [1.76, 4.138, 15.019], [10.001, 9.054, 14.408], [1.112, 7.305, 15.681], [4.709, 6.563, 13.131], [1.127, 2.432, 13.708], [2.895, 1.706, 15.158]]}, "structure_after_r2SCAN": {"cell_angstrom": [10.5, 10.5, 29.0], "elements": "O O O O O O Si O Si Si Si O O O O O Si Si Si O O O O O O Si Si Si O O O Si O O O O Si O O O O Si O O O O Si Si O O Si Si O O Si O O O O O Si Si Si Si O O O Si O O O Si O O Hf O O Hf O Hf O O O Hf O Hf O O O O Hf O Hf Hf Hf Hf O O O O O O Hf O O O Hf O Hf O O O O Hf O O Hf Hf O O O Hf O O Hf O Hf O O O Hf Hf O O O Hf Hf O O O O Hf O O O Zr Dy O O Dy O Zr O Dy O Dy O O O O O O Dy Dy O", "tags": "101110011011010001010010011000100001011110010000100011110011111001010101211122122221221112212111211211222111121122221212211221122111221221112221111111111111111111111", "positions_angstrom": [[7.893, 2.712, 9.688], [5.072, 6.774, 6.434], [5.847, 5.883, 9.785], [7.016, 2.079, 12.526], [2.01, 7.127, 12.534], [7.881, 7.636, 6.096], [1.552, 8.604, 6.439], [5.824, 8.166, 14.214], [4.331, 5.304, 9.691], [4.148, 9.952, 6.271], [7.01, 9.927, 10.854], [6.457, 8.408, 10.79], [2.979, 3.093, 6.341], [3.308, 0.47, 10.304], [3.766, 5.393, 8.163], [9.77, 1.144, 8.528], [4.413, 2.364, 6.572], [9.084, 3.495, 16.647], [8.202, 1.289, 8.932], [3.596, 6.269, 10.781], [1.189, 4.68, 7.923], [5.832, 3.13, 6.264], [2.677, 8.522, 10.409], [2.469, 7.542, 7.303], [9.342, 5.638, 5.375], [2.197, 7.089, 10.922], [5.575, 1.277, 12.398], [9.357, 4.074, 5.822], [6.7, 7.83, 8.288], [0.802, 9.751, 7.302], [1.049, 6.5, 9.943], [0.252, 5.694, 8.784], [4.373, 0.968, 5.724], [9.897, 6.681, 7.783], [2.63, 5.498, 5.84], [8.253, 6.668, 10.35], [3.447, 0.871, 8.725], [9.546, 2.214, 11.366], [0.724, 10.084, 10.012], [5.771, 10.803, 18.805], [8.697, 4.532, 11.808], [7.42, 2.819, 6.544], [1.883, 1.278, 8.542], [6.984, 6.359, 12.697], [0.444, 3.66, 5.734], [4.423, 2.023, 8.161], [1.805, 4.212, 6.466], [0.62, 0.262, 8.542], [9.352, 1.542, 13.694], [3.784, 10.035, 7.864], [9.432, 7.019, 6.243], [6.34, 7.835, 6.71], [2.83, 3.63, 17.479], [9.892, 4.52, 9.575], [6.835, 7.174, 9.76], [1.985, 3.508, 12.118], [8.34, 2.939, 5.136], [7.462, 1.465, 7.477], [5.3, 0.316, 13.633], [5.76, 0.388, 11.054], [3.562, 3.567, 11.941], [9.034, 3.561, 10.536], [8.396, 6.152, 11.943], [3.541, 6.37, 6.889], [8.438, 3.956, 7.22], [7.723, 10.364, 9.484], [2.795, 9.296, 5.566], [8.495, 1.402, 12.378], [5.598, 9.187, 6.146], [8.136, 10.295, 12.019], [0.24, 7.899, 5.7], [2.128, 9.978, 10.86], [7.887, 3.66, 21.67], [4.516, 6.132, 15.198], [4.088, 7.066, 18.993], [5.616, 6.354, 17.917], [7.886, 10.661, 21.671], [4.048, 1.906, 22.167], [2.131, 6.84, 18.241], [1.382, 7.155, 23.262], [7.93, 1.908, 23.628], [10.414, 7.157, 21.869], [10.414, 3.657, 21.871], [2.789, 3.632, 19.522], [2.677, 5.406, 23.639], [1.383, 3.655, 23.263], [8.405, 10.721, 18.325], [9.848, 6.837, 17.79], [1.558, 9.328, 19.061], [7.93, 5.408, 23.626], [6.637, 3.655, 23.257], [4.147, 8.868, 20.007], [9.3, 5.406, 22.155], [9.724, 3.799, 19.443], [3.471, 10.699, 19.317], [4.208, 0.387, 15.258], [0.236, 1.906, 23.683], [9.15, 5.615, 20.047], [9.446, 6.996, 12.818], [5.49, 1.905, 23.688], [3.87, 5.269, 19.957], [9.524, 9.086, 20.042], [1.383, 10.655, 23.263], [0.236, 5.407, 23.685], [2.636, 7.159, 21.681], [7.168, 8.103, 19.016], [6.747, 0.714, 16.912], [5.431, 1.93, 16.089], [1.783, 1.923, 16.888], [10.413, 10.655, 21.872], [10.452, 3.15, 17.579], [3.97, 2.004, 20.046], [5.161, 10.656, 21.876], [6.637, 7.154, 23.256], [2.677, 1.909, 23.64], [5.49, 8.904, 23.688], [1.316, 8.545, 13.83], [9.3, 1.906, 22.155], [9.558, 1.88, 20.043], [2.635, 3.66, 21.68], [7.888, 7.16, 21.67], [5.476, 7.621, 16.122], [4.253, 4.516, 13.078], [2.678, 8.908, 23.637], [4.049, 8.905, 22.166], [3.109, 0.292, 17.312], [7.301, 9.885, 19.702], [5.49, 5.405, 23.688], [7.929, 8.907, 23.625], [0.505, 1.984, 15.394], [10.433, 10.703, 19.105], [2.005, 8.795, 17.01], [0.236, 8.904, 23.685], [5.161, 3.656, 21.876], [9.633, 4.471, 15.494], [6.637, 10.654, 23.257], [9.301, 8.906, 22.155], [3.88, 8.196, 17.302], [7.862, 10.108, 15.556], [1.656, 1.542, 19.05], [5.161, 7.155, 21.874], [4.048, 5.405, 22.167], [2.635, 10.662, 21.681], [1.027, 4.635, 19.467], [0.416, 10.489, 17.07], [9.632, 0.457, 15.402], [0.434, 7.16, 19.64], [4.108, 3.882, 10.389], [2.631, 9.483, 15.065], [3.973, 3.969, 15.3], [8.343, 2.103, 16.324], [7.876, 6.502, 18.057], [8.302, 4.314, 17.874], [0.96, 5.535, 16.65], [1.818, 9.965, 12.433], [8.023, 8.153, 14.2], [4.281, 2.168, 12.262], [5.501, 9.761, 16.323], [7.502, 7.171, 16.173], [1.888, 4.513, 15.014], [10.064, 9.315, 14.296], [1.212, 7.491, 15.66], [4.863, 6.616, 13.05], [0.543, 3.393, 13.743], [2.978, 1.974, 15.213]]}, "notes_on_the_results": {"known_limit": "Where our DFT code holds a lanthanide's 4f shell in the core, it uses pslibrary's PAW files with an added f projector. That projector was set by agreement with VASP, so a repeat in VASP isn't wholly independent. "}, "run_times": ["melt and quench of 2 cells with the learned potential PET-MAD, 64 runs (165 atoms): 3,005 to 5,240 s each on 4 vCPUs (AMD EPYC).", "r²SCAN relaxation in our DFT code, 128 runs (165 atoms): 149 to 958 s each on 16 vCPUs (AMD EPYC, Intel Xeon).", "HSE06 single point in our DFT code, 4 runs (165 atoms): 611 to 1,019 s each on 16 vCPUs (AMD EPYC, Intel Xeon)."]}